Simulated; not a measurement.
{"formula": "CsRbAl2As2O7", "space_group": "Imm2", "property": "refractive index and optical absorption", "method": {"name": "r²SCAN by independent particles, moved to HSE06's gap, without excitons, local fields, phonons or spin–orbit coupling", "program": "dft", "known_error": "In our tests on 54 crystals with direct gaps over 1.2 eV, it missed the refractive index measured below the gap by 3% on average, while Abbe numbers were about a quarter too high, and absorption near the edge was often only half the measured."}, "notes": ["Coordinates of k are in the reciprocal axes of the conventional cell.", "The remaining notes are on the crystal's structure and ground state.", "The gap in r²SCAN is typically 20 to 30% too narrow, by our tests."], "structure": {"cell": {"a": 5.498, "b": 9.81, "c": 8.817}, "sites": [["Cs", "2a", 0, 0, 0], ["Rb", "2b", 0, 0.5, 0.1487], ["Al", "4d", 0, 0.3361, 0.741], ["As", "4d", 0, 0.204, 0.4153], ["O", "2b", 0, 0.5, 0.8128], ["O", "4d", 0, 0.3428, 0.5409], ["O", "8e", 0.2424, 0.2598, 0.2981]], "relaxed_in": "r²SCAN", "starting_structure": "a calculated one from the Open Quantum Materials Database"}, "values": {"refractive_index_at_long_wavelengths": 1.67, "electronic_permittivity": 2.8, "refractive_index_at_589_nm": 1.7, "refractive_index_at_589_nm_by_polarisation": {"along a": 1.72, "along b": 1.66, "along c": 1.71}, "birefringence_at_long_wavelengths": 0.048, "birefringence_at_589_nm": 0.054, "abbe_number": 39, "onset_of_direct_absorption_at_1_per_μm_eV": 5.19, "onset_above_band_gap_eV": 0.27, "onset_of_direct_absorption_at_10_per_μm_eV": 5.75, "direct_absorption_at_589_nm_per_μm": 0, "efficiency_of_an_ideal_solar_cell_0.5_μm_thick_by_direct_absorption_percent": 0.0}, "ground_state": {"method": "r²SCAN", "program": "dft", "energy_above_hull_meV_per_atom": 9, "magnetic_order": "none"}, "notes_on_the_results": {"notes": ["Every transition is moved up by 0.80 eV, which makes the least direct gap 5.05 eV, as in HSE06. The band gap in HSE06 is 4.92 eV, and without phonons nothing is absorbed between the two.", "The transition across r²SCAN's least direct gap, at a point near k = (0, 0, 0.78), is weak: its Kane energy 2|p|²/m is 0.16 eV, as a mean over polarisations (0.00 along a, 0.47 along b and 0.00 along c). The first transition at that point whose mean Kane energy is 1 eV or more lies 0.68 eV higher.", "Some polarisation reaches 1 per μm at 5.07 eV, and at 5.45 eV all of them do, a spread of 0.37 eV. By axis, it is first reached at 5.45 eV along a, 5.07 eV along b and 5.32 eV along c.", "Up to 12 eV, the mean ε₂, smoothed by 0.1 eV, has peaks of 2.4 at 6.0 eV, 1.8 at 7.0 eV, 2.2 at 8.2 eV and 2.6 at 10.4 eV.", "The onsets share the error of HSE06's gap. In our tests on crystals other than halides to which it gave 4 to 6 eV, HSE06 missed 14 measured band gaps by 0.4 eV on average, nearly always too narrow, and 28 edges of absorption by as much, either way."]}, "run_times": {"this_property": ["HSE06 single point with band energies (13 atoms, 32 k-points, bands at 1 k-point): 14 s on 16 vCPUs (Intel Xeon).", "r²SCAN single point with independent-particle optics (13 atoms, 75 k-points, 96 bands, k·p interpolation between the k-points): 70 s on 4 vCPUs (Intel Xeon).", "r²SCAN single point with independent-particle optics (13 atoms, 75 k-points, 1 k-point for the optics, 26 empty bands): 35 s on 4 vCPUs (Intel Xeon).", "Together these used 11 vCPU-minutes."]}}